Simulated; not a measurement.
{"formula": "Ba3Sr3As4P2", "space_group": "P-62m", "property": "effective masses", "method": {"name": "r²SCAN+rVV10 without spin–orbit coupling or phonons, as the bare bands' conductivity masses, averaged over each edge's carriers at 300 K", "program": "The DFT code and BoltzTraP2 26.3.1", "known_error": "In our tests against HSE06 with spin–orbit coupling, r²SCAN's mean masses were 8% off for the electrons of 12 semiconductors and 13% off for the holes of nine, which were mostly too light."}, "notes": ["A carrier's mass is the harmonic mean over directions.", "The distance to the next band is the least at one k-point, among the states within 0.1 eV of the edge.", "Spin–orbit coupling splits a degenerate valence top, and can make the holes' density-of-states mass lighter."], "caution": "The crystal's structure or ground state is in some doubt; see the notes after the results.", "structure": {"cell": {"a": 8.37, "c": 6.387}, "sites": [["Ba", "3f", 0.3568, 0, 0], ["Sr", "3g", 0.6979, 0, 0.5], ["As", "4h", "1/3", "2/3", 0.3048], ["P", "2e", 0, 0, 0.1809]], "relaxed_in": "r²SCAN+rVV10", "starting_structure": "a calculated one from the Open Quantum Materials Database"}, "values": {"electron_mass_mₑ": 0.31, "electron_masses_by_direction_mₑ": {"in the ab plane": 1.2, "along c": 0.13}, "electron_density_of_states_mass_mₑ": 0.51, "effective_density_of_conduction_states_at_300_K_per_cm3": 9.3e+18, "conduction_bottom_at": "A", "distance_to_the_next_conduction_band_eV": 0.32, "hole_mass_mₑ": 0.79, "hole_masses_by_direction_mₑ": {"in the ab plane": 1.1, "along c": 0.49}, "hole_density_of_states_mass_mₑ": 1.3, "effective_density_of_valence_states_at_300_K_per_cm3": 3.5e+19, "valence_top_at": "Γ", "distance_to_the_next_valence_band_eV": 0.0}, "ground_state": {"method": "r²SCAN+rVV10", "program": "dft", "energy_above_hull_meV_per_atom": 19, "magnetic_order": "none"}, "notes_on_the_results": {"notes": ["Two bands meet at the valence top.", "The remaining notes are on the crystal's structure and ground state.", "At its size, the gap in r²SCAN+rVV10 is typically 20 to 40% too narrow, by our tests, and can be under half the real one."]}, "run_times": {"this_property": ["r²SCAN+rVV10 single point with band energies (12 atoms, 80 k-points, bands at 20 k-points): 28 s on 4 vCPUs (AMD EPYC).", "r²SCAN+rVV10 single point with band energies, 5 runs (12 atoms, 80 k-points): from 23 s (bands at 157 k-points) to 40 s (bands at 320 k-points) on 16 vCPUs (AMD EPYC), summing to 2.6 min.", "BoltzTraP2, band interpolation and Boltzmann transport (12 atoms, 7 bands, 379 irreducible k-points): 12 s on 4 vCPUs (Intel Xeon).", "Together these used 44 vCPU-minutes."]}}